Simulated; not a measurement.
{"formula": "RbHgSe", "space_group": "Pmm2", "property": "band gap", "method": {"name": "HSE06, without phonons or spin–orbit coupling, but for the values that name the coupling", "program": "dft", "known_error": "In our tests on 150 semiconductors to which it gave 1 to 4 eV, HSE06 missed the measured gap by 0.3 eV on average, and was up to about 1 eV too narrow in ionic ones."}, "notes": ["The change that spin–orbit coupling makes to the gap is from HSE06 made self-consistent with it.", "In our tests on 16 gaps under 4 eV, HSE06 with the coupling was 0.2 eV narrower than measured on average, and it can be 1 eV narrower in an ionic crystal.", "Coordinates of k are in the reciprocal axes of the conventional cell."], "caution": "The crystal's structure or ground state is in some doubt; see the notes after the results.", "structure": {"cell": {"a": 4.878, "b": 10.7, "c": 4.845}, "sites": [["Rb", "2g", 0, 0.2432, 0], ["Hg", "1c", 0.5, 0, 0.4892], ["Hg", "1d", 0.5, 0.5, 0.8297], ["Se", "2h", 0.5, 0.2277, 0.4965]], "relaxed_in": "r²SCAN+rVV10", "starting_structure": "a calculated one from the Alexandria database"}, "values": {"band_gap_eV": 2.39, "gap_type": "indirect", "valence_top_at": "zone-boundary point k = (0.5, 0.5, 0.5)", "conduction_bottom_at": "zone-boundary point k = (0, 0, 0.5)", "least_direct_gap_eV": 2.59, "least_direct_gap_at": "zone-boundary point k = (0, 0.5, 0)", "band_gap_with_spin_orbit_eV": 2.24, "least_direct_gap_with_spin_orbit_eV": 2.46}, "ground_state": {"method": "r²SCAN+rVV10", "program": "dft", "energy_above_hull_meV_per_atom": 126, "band_gap_eV": 1.76, "band_gap_with_spin_orbit_eV": 1.6, "magnetic_order": "none"}, "notes_on_the_results": {"notes": ["The remaining notes are on the crystal's structure and ground state.", "The crystal's relaxation moved far from the starting structure."]}, "run_times": {"this_property": ["HSE06 single point with band energies, 2 runs (6 atoms): 16 s (18 k-points, bands at 3 k-points) and 39 s (75 k-points, bands at 9 k-points) on 16 vCPUs (Intel Xeon).", "HSE06+SOC single point with band energies (6 atoms, 18 k-points, bands at 3 k-points): 1.9 min on 16 vCPUs (Intel Xeon).", "Together these used 45 vCPU-minutes."]}}